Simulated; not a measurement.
{"formula": "TmOI", "space_group": "P4/nmm", "property": "large polarons", "method": {"name": "r²SCAN+rVV10, by Fröhlich's model and Feynman's solution of it, from the band masses, the Born charges and the vibrations at Γ, with the response to a field in r²SCAN", "program": "our DFT code", "known_error": "In our tests on six simple semiconductors and halides, the electrons' coupling lay within 20% of the value that follows from measurements in five (listed by Devreese, arXiv:cond-mat/0004497) and was half of it in CuCl (whose measured phonon we took from memory), and holes, edges of d or f bands and compounds of Pb, Bi or Po weren't tested; none of those tests used our PAW files with 4f in the core."}, "notes": ["Spin–orbit coupling is left out. Where an edge is made of the levels of I, other than s levels, it can change that carrier's mass severalfold, and the other values change with the mass.", "With 4f held in the core, the band edges are those of the other electrons, and the real crystal may have a 4f level between them.", "Masses are in electron masses, at the polar phonons' energy from each band edge, and α is the Fröhlich coupling. The model leaves out short-range forces, which can trap a carrier whatever its α.", "Here k is in the reciprocal vectors of the cell that is given.", "The remaining notes are on the crystal's structure and ground state.", "Tm is calculated as trivalent, with its 4f electrons held in the core, so their moment and levels are left out. Its PAW file is pslibrary's, regenerated with an added f projector that was set by agreement with VASP.", "Tm's empty 4f level may really lie below the conduction band, and narrow the gap.", "The gap in r²SCAN+rVV10 is usually too narrow, unless a real 4f level lies inside it.", "With spin–orbit coupling a gap in r²SCAN+rVV10 is usually too narrow, so it needn't be nearer the real one than the gap without.", "The ground state's values with spin–orbit coupling are our DFT code's without it, plus the changes that VASP finds in r²SCAN, since our DFT code can't add it with our PAW files that hold 4f electrons in the core."], "caution": "The crystal's structure or ground state is in some doubt; see the notes after the results.", "values": {"electron_frohlich_coupling": null, "electron_polaron_binding_meV": null, "electron_polaron_mass_m_e": null, "hole_frohlich_coupling": 3.13, "hole_polaron_binding_meV": 92, "hole_polaron_mass_m_e": 1.8, "mean_longitudinal_polar_phonon_meV": 28}, "structure": {"origin_choice": 2, "cell": {"a": 3.85, "c": 9.156}, "sites": [["Tm", "2c", 0.25, 0.25, 0.1155], ["O", "2a", 0.75, 0.25, 0], ["I", "2c", 0.25, 0.25, 0.6786]], "relaxed_in": "r²SCAN+rVV10", "starting_structure": "a measured one from the Crystallography Open Database"}, "ground_state": {"method": "r²SCAN+rVV10", "program": "our DFT code", "energy_above_hull_meV_per_atom": 0, "magnetic_order_without_4f_moments": "none"}, "notes_on_the_results": {"notes": ["ε∞ is 4.50 and ε₀ is 12.2, and 1/ε∞ − 1/ε₀, as a mean over directions, is 0.134. The longitudinal polar modes that screen most lie between 9 and 69 meV. One mean stands for them only roughly.", "Electrons, at M: the conductivity mass is 2.2, and α uses ⟨√m⟩² = 3.2, over 2 bands. Summed over the polar modes, α is 5.88, and with a mean phonon of 28 meV the length √(ħ/2mω) is 6.5 Å. The polaron is bound by 184 meV, and its mass is 14. The bands' mixing, which is left out, would make the polaron heavier. The polaron's binding and mass are unsure, since so strongly coupled a carrier may well trap itself and hop, which a large polaron's model doesn't describe. None of these numbers for the electrons counts as a value, since their band is so far from a parabola that the conductivity mass may be far too light.", "Holes, at a point near k = (0.37, 0, 0): the conductivity mass is 0.63, and α uses ⟨√m⟩² = 0.97. Summed over the polar modes, α is 3.13, and with a mean phonon of 28 meV the length √(ħ/2mω) is 11.8 Å. The polaron is bound by 92.0 meV, and its mass is 1.8. With the band's anisotropy, the coupling adds to the polaron's mass, to first order, as α = 4.85 would in a round band. By direction and band, the masses run from about 0.24 to 3.1 or more, so one mass stands for them only roughly.", "Each band within 0.12 eV of an edge is calculated out to 0.4 Å⁻¹ from it, and interpolated smoothly between the calculated directions. The conductivity mass is from the carriers' mean squared speed in those bands, by Boltzmann's weights. Their kT is set to two fifths of the phonons' energy, so that a parabolic band's current would be carried at that energy.", "For the coupling and the range of masses, a band is taken as a parabola in each direction, which understates α and the polaron's mass where it flattens further out. Where it doesn't reach the phonons' energy, the parabola is fitted where it comes nearest to that, and is rough. In the coupling, a split-off band counts by its Boltzmann factor at 300 K, or is left out if it's over 0.04 eV away and flat in some direction. A polaron's mass is the conductivity mass times the factor that Feynman's whole solution gives for the ellipsoid that best fits its band.", "The remaining notes are on the crystal's structure and ground state.", "Learned potentials relaxed some other structures of this formula and put them higher, and DFT didn't calculate them, so one may still be lower.", "The ground state's band edges weren't searched for again with spin–orbit coupling, so its gap with that may be too wide."]}, "run_times": {"this_property": ["Our DFT code, r²SCAN+rVV10 finite-difference Γ-point phonons with their ground state (6 atoms, 72 k-points): 53 s on 16 vCPUs (AMD EPYC).", "Our DFT code, r²SCAN DFPT permittivity and Born charges with their ground state (6 atoms, 72 k-points, 480-point k-mesh for the field's response in a reduced basis, 1,536-point k-mesh for the sum of the electric susceptibility): 4.3 min on 4 vCPUs (AMD EPYC).", "Our DFT code, r²SCAN+rVV10 single point with band energies, 5 runs (6 atoms, 72 k-points): from 4 s (bands at 5 k-points) to 8 s (bands at 98 k-points) on 4 vCPUs (AMD EPYC), summing to 27 s.", "Our DFT code, r²SCAN+rVV10 single point with band energies, 2 runs (6 atoms, 72 k-points, bands at 10 k-points): 4 to 12 s each on 16 vCPUs (Intel Xeon).", "Together these used 38 vCPU-minutes."]}}